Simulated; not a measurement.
{"formula": "Ba2Rh2GeSi", "space_group": "P4mm", "property": "band gap", "method": {"name": "HSE06, without phonons or spin–orbit coupling", "program": "dft", "known_error": "In our tests HSE06 closed several narrow gaps, of up to 0.3 eV, and an optical one of 0.75 eV. A zero can also be false where the real crystal has a lower symmetry."}, "caution": "The crystal's structure or ground state is in some doubt; see the notes after the results.", "values": {"band_gap_eV": 0.0}, "structure": {"cell": {"a": 4.137, "c": 9.772}, "sites": [["Ba", "1a", 0, 0, 0], ["Ba", "1b", 0.5, 0.5, 0.4108], ["Rh", "2c", 0.5, 0, 0.7093], ["Ge", "1a", 0, 0, 0.5738], ["Si", "1b", 0.5, 0.5, 0.8258]], "relaxed_in": "r²SCAN+rVV10", "starting_structure": "a calculated one from the Open Quantum Materials Database"}, "ground_state": {"method": "r²SCAN+rVV10", "program": "dft", "energy_above_hull_meV_per_atom": 0, "band_gap_eV": 0.0, "magnetic_order": "ferromagnetic", "kind_of_order_is_decided_in_this_method": false}, "notes_on_the_results": {"notes": ["Neither spin has a gap at the Fermi level in HSE06.", "The remaining notes are on the crystal's structure and ground state.", "The magnetic order is undecided, since a rougher run with opposed spins, which are slight within the atomic spheres, ended near or below parallel spins and wasn't followed up. DFT often gives a metal weak moments that the real one lacks, so this one's may not be real."]}, "run_times": {"this_property": ["HSE06 single point with band energies (6 atoms, 147 k-points, bands at 8 k-points, spin-polarised): 62 s on 16 vCPUs (AMD EPYC)."]}}